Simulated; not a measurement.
{"formula": "LaPaSi2O8", "space_group": "I-4m2", "property": "refractive index and optical absorption", "method": {"name": "r²SCAN by independent particles, moved to HSE06's gap, without excitons, local fields, phonons or spin–orbit coupling", "program": "dft", "known_error": "In our tests on 54 crystals with direct gaps over 1.2 eV, it missed the refractive index measured below the gap by 3% on average, while Abbe numbers were about a quarter too high, and absorption near the edge was often only half the measured."}, "notes": ["The onsets share the error of HSE06's gap. In our three tests on gaps that end in an empty f level, HSE06 without spin–orbit coupling lay 0 to 1.1 eV above the measured optical gap.", "Coordinates of k are in the reciprocal axes of the conventional cell.", "The remaining notes are on the crystal's structure and ground state.", "Few compounds of Pa have been made, so a missing competing phase is likelier than usual.", "Where empty 5f levels set the gap, that in r²SCAN can be far narrower than a hybrid functional's, and we haven't tested it against measurement.", "With spin–orbit coupling a gap in r²SCAN is usually too narrow, so it needn't be nearer the real one than the gap without."], "caution": "Some of these results are doubtful; see the notes after them.", "structure": {"cell": {"a": 7.1, "c": 6.238}, "sites": [["La", "2a", 0, 0, 0], ["Pa", "2c", 0, 0.5, 0.25], ["Si", "2b", 0, 0, 0.5], ["Si", "2d", 0, 0.5, 0.75], ["O", "8i", 0.1857, 0, 0.6579], ["O", "8i", 0.3305, 0, 0.074]], "relaxed_in": "r²SCAN", "starting_structure": "a calculated one from the Alexandria database"}, "values": {"refractive_index_at_long_wavelengths": 1.9, "electronic_permittivity": 3.61, "refractive_index_at_589_nm": 1.94, "refractive_index_at_589_nm_by_polarisation": {"across c": 1.91, "along c": 2.0}, "birefringence_at_long_wavelengths": 0.081, "birefringence_at_589_nm": 0.086, "abbe_number": 30, "onset_of_direct_absorption_at_1_per_μm_eV": 4.59, "onset_above_band_gap_eV": 0.04, "onset_of_direct_absorption_at_10_per_μm_eV": 4.72, "direct_absorption_at_589_nm_per_μm": 0, "efficiency_of_an_ideal_solar_cell_0.5_μm_thick_by_direct_absorption_percent": 0.0}, "ground_state": {"method": "r²SCAN", "program": "dft", "energy_above_hull_meV_per_atom": 48, "magnetic_order": "none"}, "notes_on_the_results": {"notes": ["Every transition is moved up by 1.37 eV, which makes the least direct gap 4.57 eV, as in HSE06. The band gap in HSE06 is 4.55 eV, and without phonons nothing is absorbed between the two.", "The transition across r²SCAN's least direct gap, at the zone-boundary point k = (0.5, 0, 0.5), is weak: its Kane energy 2|p|²/m is 0.02 eV, as a mean over polarisations (0.01 across c and 0.06 along c). No transition at that point up to 3.0 eV higher has a mean Kane energy of 1 eV.", "The polarisations' onsets lie close together: their spread, from where one reaches 1 per μm to where all do, is 0.05 eV.", "Up to 12 eV, the mean ε₂, smoothed by 0.1 eV, has peaks of 3.0 at 4.9 eV, 3.6 at 5.6 eV, 2.5 at 9.2 eV and 4.9 at 11.2 eV.", "If p, d or f levels of Pa form a band edge, spin–orbit coupling mixes them, which can brighten a weak or forbidden transition, though not one that parity forbids. r²SCAN misplaces the f levels of La and Pa, so the transitions from or to them are unreliable.", "Spin–orbit coupling, which is left out, narrows the least direct gap by 0.21 eV, and may move the onsets by as much."]}, "run_times": {"this_property": ["HSE06 single point with band energies (12 atoms, 32 k-points, bands at 1 k-point): 16 s on 16 vCPUs (Intel Xeon).", "r²SCAN single point with independent-particle optics (12 atoms, 5×5×5 k-mesh, 99 bands, k·p interpolation between the k-points): 43 s on 4 vCPUs (Intel Xeon).", "r²SCAN single point with independent-particle optics (12 atoms, 5×5×5 k-mesh, 1 k-point for the optics, 43 empty bands): 16 s on 4 vCPUs (Intel Xeon).", "Together these used 8.2 vCPU-minutes."]}}